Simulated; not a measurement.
{"formula": "Na4BiIn3S8", "space_group": "R-3m", "property": "lattice thermal conductivity", "of": {"temperature_K": 600}, "method": {"name": "the phonons' Boltzmann equation with three-phonon, four-phonon and isotope scattering, and wave-like tunnelling between branches, on forces from r²SCAN", "program": "The DFT code, phono3py 4.13 and FourPhonon 1.3, with our own scripts for the force constants", "known_error": "In our tests near 300 K, some in PBEsol, crystals that were too anharmonic for this method or had imaginary modes came out at 0.3 to 4 times the measured value."}, "notes": ["The crystal is taken as perfectly ordered, and any mixing of its elements on one kind of site, as in a solid solution, would usually lower the conductivity, and greatly if their masses differ widely.", "An element's sites are numbered in the order in which the structure lists them.", "Wavevectors q are in the reciprocal axes of the conventional cell.", "The vibrations are calculated without spin–orbit coupling, which can shift them with such heavy atoms."], "caution": "Some of these results are doubtful; see the notes after them.", "structure": {"cell": {"a": 7.765, "c": 20.01}, "sites": [["Na", "3a", 0, 0, 0], ["Na", "9e", 0.5, 0, 0], ["Bi", "3b", 0, 0, 0.5], ["In", "9d", 0.5, 0, 0.5], ["S", "6c", 0, 0, 0.2393], ["S", "18h", 0.1595, 0.8405, 0.0912]], "relaxed_in": "r²SCAN", "starting_structure": "a calculated one from the Alexandria database"}, "values": {"conductivity_W_per_m_K": null}, "ground_state": {"method": "r²SCAN", "program": "dft", "energy_above_hull_meV_per_atom": 15, "magnetic_order": "none"}, "notes_on_the_results": {"notes": ["The conductivity isn't settled, since in displacements as large as thermal motion's at 600 K the cubic forces are 30.2% of the harmonic ones, and we trust force constants of the lattice at rest only up to 30%. The fitted force constants give no imaginary phonon.", "Its phonons' widths are on average 10.9% of their frequencies, where we trust this perturbation theory only up to 8%. The solution itself came to 0.97 W/(m K), as a mean over directions. That and the figures below may be far off, and count as no values. In our tests, crystals that were too anharmonic mostly came out at 0.4 to 0.9 times their measured conductivities, but CuI at 4 times. The force constants were fitted to the forces in 84 randomly displaced supercells, with Born charges found by perturbation theory with r²SCAN.", "By direction, the solution came to 1.12 W/(m K) in the plane of a and b, and 0.68 along c.", "The heat capacity is 1.87 MJ/(m³ K). In displacements as large as classical thermal motion's, the cubic forces are 30% of the harmonic ones. The strongest bonds set that figure, which says little of a loosely held atom. Over all the modes, most of which carry little heat, the phonons' widths are on average 10.9% of their frequencies. Four-phonon collisions make 12% of the scattering of those that carry the heat.", "Half of the heat is carried by phonons below 41 cm⁻¹, and nine tenths below 140, in a spectrum that reaches 311. Half is carried by free paths of over 7.7 nm, in modes that hold 0.61% of the heat capacity. Half is carried by phonons that are faster than 2.3 km/s, and half by those that live longer than 3.0 ps. These medians follow whichever modes still carry the heat, so more scattering can raise them.", "By frequency, in steps of 20 cm⁻¹ from zero, the shares of the heat are 7, 41, 22, 9, 6, 3, 2, 1, 2 and 2%, with 5% above 200. By branch, counted from the lowest at each wavevector, the first 6 carry 23, 25, 24, 4, 1 and 1%, and the other 42 together 22%.", "These are the 8 modes with the largest shares of the heat on this mesh of 441 wavevectors, each with its number of equivalent wavevectors, its frequency, speed and lifetime, and their joint share: branch 3 at q = (1/7, 0, 0), ×6, 35 cm⁻¹, 4.7 km/s, 6.2 ps, 7.3%; branch 2 at q = (0, 1/7, 1/3), ×6, 23 cm⁻¹, 2.4 km/s, 27 ps, 6.7%; branch 3 at q = (0, 0, 1/3), ×2, 23 cm⁻¹, 4.0 km/s, 22 ps, 4.9%; branch 1 at q = (0, 1/7, 1/3), ×6, 22 cm⁻¹, 2.3 km/s, 21 ps, 4.8%; branch 2 at q = (1/7, 0, 0), ×6, 20 cm⁻¹, 2.7 km/s, 10 ps, 4.0%; branch 3 at q = (1/7, 0, 1/3), ×6, 39 cm⁻¹, 4.2 km/s, 4.9 ps, 3.6%; branch 1 at q = (1/7, 0, 2/3), ×6, 33 cm⁻¹, 2.3 km/s, 13 ps, 2.4%; branch 1 at q = (1/7, 0, 1/3), ×6, 24 cm⁻¹, 2.5 km/s, 7.6 ps, 2.1%. The modes nearest Γ also stand for the longer waves that the mesh misses, so their shares, and those of the lowest frequencies, depend on the mesh.", "It would be 10% higher without four-phonon scattering, the same with one isotope of each element, and the same by relaxation times, which treat every collision as resisting the flow. Tunnelling between modes gives 39% of it, or 0.38 W/(m K), which is left out of the shares of the heat above. Our own correction for the longest sound waves, which phono3py's mesh samples poorly, gives 9% of the conductivity. In grains of 100 nm, whose walls scatter every phonon, it is 0.88 W/(m K), or 91% as much. That includes 0.38 W/(m K) of tunnelling, which was calculated again with the walls' scattering added to the modes' widths. Of the heat in those grains, tunnelling aside, half is carried below 48 cm⁻¹ and nine tenths below 159, and the lowest three branches carry 67%. With tunnelling, the conductivity within such a grain is 1.03 W/(m K) along a, 1.03 along b and 0.57 along c. Tunnelling isn't calculated again for the mean values without four-phonon scattering and with one isotope of each element, but is held at 0.38 W/(m K).", "By the fitted force constants, the lowest optical mode at Γ is 63 cm⁻¹, moving the atoms mostly along c, with 63% of its kinetic energy on Bi and 26% on In; and the lowest mode of the waves that double the cell, at q = (0, 0, 3/2), is 41 cm⁻¹, moving the atoms mostly perpendicular to c, with 46% of its kinetic energy on In, 33% on Bi and 21% on S (15% on S2). A mode can be low because its atoms are heavy, so these shares needn't show which atom is held most loosely.", "At 600 K its phonons are strongly damped. Heat then also shifts their frequencies, which is left out, and can change the value by a third or more. This cell is nearly made up of copies of a smaller one, whose branches it folds together, so tunnelling's share isn't settled. In our test, on structures that a learned potential relaxed and with its forces, practically pure MgO, Si and AlN in cells of 16 to 64 atoms got 11 to 25% less conductivity than in their own cells, and up to 22% of it counted as tunnelling, against under 1%.", "A separate calculation of its harmonic spectrum, by frozen waves, found no imaginary mode at its own wavevectors.", "The remaining notes are on the crystal's structure and ground state.", "Spin–orbit coupling narrows the gap in r²SCAN little, if at all. In our tests on such compounds of Pb, Bi or Po, that gap was typically 20 to 30% narrower than HSE06's, which may itself be too wide."]}, "run_times": {"this_property": ["Drawing of randomly displaced supercells: 3 s on 4 vCPUs (AMD EPYC).", "r²SCAN single point, 88 runs: from 8 s (48 atoms, 6 k-points) to 53 s (80 atoms, 9 k-points) on 16 vCPUs (Intel Xeon), summing to 30 min.", "r²SCAN DFPT permittivity and Born charges with their ground state (16 atoms, 50 k-points, 5×5×5 k-mesh for the density and further k-points of its own for the field's response): 44 s on 16 vCPUs (Intel Xeon).", "phono3py and FourPhonon, phonon Boltzmann transport with three-phonon scattering and randomly sampled four-phonon processes, after a fit of force constants to given forces (16 atoms, 441 three-phonon q-points): 3.2 min on 16 vCPUs (AMD EPYC).", "Together these used 9.2 vCPU-hours."]}}